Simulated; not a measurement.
{"formula": "CsAlH5As3O12", "space_group": "Cc", "property": "spin–orbit splittings at the band edges", "method": {"name": "r²SCAN with spin–orbit coupling", "program": "dft", "known_error": "In our tests on 11 semiconductors with no atom heavier than tellurium, r²SCAN's split-off energies were typically 5% under the measured ones (in Carrier and Wei, arXiv:cond-mat/0403409), while its gaps are usually too narrow, and its spin splittings have had only one test against measurement (Sakano et al., arXiv:1205.3005)."}, "notes": ["The bands, and so the gap, were made self-consistent with spin–orbit coupling, with no atom moved.", "The remaining notes are on the crystal's structure and ground state.", "The gap in r²SCAN is typically 20 to 30% too narrow, by our tests."], "values": {"r²SCAN_gap_without_the_coupling_eV": 4.52, "r²SCAN_gap_with_the_coupling_eV": 4.52, "valence_top_at": "Γ", "conduction_bottom_at": "Γ", "valence_spin_splitting_meV": 0, "valence_spin_splitting_coefficient_α_eV_Å": "under 0.05", "conduction_spin_splitting_meV": 0, "conduction_spin_splitting_coefficient_α_eV_Å": "under 0.05"}, "structure": {"cell": {"a": 4.633, "b": 14.842, "c": 15.076, "beta": 93.42}, "sites": [["Cs", "4a", -0.006, 0.019, -0.007], ["Al", "4a", 0.0327, 0.1392, 0.2525], ["H", "4a", 0.1899, 0.3546, 0.2969], ["H", "4a", 0.2024, 0.337, 0.0961], ["H", "4a", 0.1877, 0.0962, 0.6685], ["H", "4a", 0.3137, 0.2162, 0.5022], ["H", "4a", 0.3775, 0.1961, 0.949], ["As", "4a", 0.0119, 0.2806, 0.6315], ["As", "4a", 0.0259, 0.4932, 0.2434], ["As", "4a", 0.0648, 0.2938, 0.8801], ["O", "4a", 0.1199, 0.2961, 0.5285], ["O", "4a", 0.1748, 0.4167, 0.3188], ["O", "4a", 0.2137, 0.1899, 0.902], ["O", "4a", 0.2479, 0.1457, 0.1499], ["O", "4a", 0.2777, 0.2284, 0.3111], ["O", "4a", 0.2809, 0.0471, 0.3004], ["O", "4a", 0.2854, 0.2691, 0.7082], ["O", "4a", 0.2875, 0.4508, 0.6957], ["O", "4a", 0.3157, 0.3692, 0.8559], ["O", "4a", 0.375, 0.3298, 0.1358], ["O", "4a", 0.3651, 0.0648, 0.6543], ["O", "4a", 0.4518, 0.168, 0.4811]], "relaxed_in": "r²SCAN", "starting_structure": "a measured one from the Crystallography Open Database"}, "ground_state": {"method": "r²SCAN", "program": "dft", "energy_above_hull_meV_per_atom": 0, "magnetic_order": "none"}, "notes_on_the_results": {"notes": ["Without the coupling, neither edge is a threefold level that lies clear of the other bands, so no split-off energy is given.", "Spins at the valence edge: the band's two branches lie within 1 meV of each other. Near Γ they have no splitting that is linear in k, or one with a coefficient under 0.05 eV Å.", "Spins at the conduction edge: the band's two branches lie within 1 meV of each other. Near Γ they have no splitting that is linear in k, or one with a coefficient under 0.05 eV Å."]}, "run_times": {"this_property": ["r²SCAN+SOC single point with band energies (44 atoms, 24 k-points, with a search for the band edges over many further k-points): 3.1 min on 16 vCPUs (AMD EPYC)."]}}